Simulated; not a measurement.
{"formula": "La2RuCu", "space_group": "Amm2", "property": "optical response and colour of a metal", "method": {"name": "r²SCAN", "program": "dft", "known_error": "In our tests on 21 metals, its reflectance near 633 nm missed the measured one by 4 percentage points in the median, but by 19 to 28 in copper, TiN and AuAl₂, and in an earlier test by 38 in VN."}, "notes": ["The spectrum is that of independent particles, without local fields or spin–orbit coupling. The free electrons' damping isn't calculated, but taken as 0.1 eV. The transitions between bands are smeared by 0.1 eV, and their lifetimes, which would smooth peaks and dips, are left out.", "A reflectance is a flat surface's at normal incidence, and the colour is that of its mirror reflection in daylight. They and ε are means over polarisations. The film is free-standing and has that mean ε, and the sunlight is AM1.5G. The sphere is far smaller than the wavelength, and a value for a range is a mean over photon energy.", "r²SCAN puts the filled d bands of Cu too high, so any transitions from them begin too low, in a true metal by some tenths of an eV. r²SCAN misplaces the f levels of La, so the transitions from or to them are unreliable.", "The lowest plasmon is taken as the first energy at which ε₁ rises through zero with an ε₂ under 2, or under 5 if that zero is sharp. The strongest peak of energy loss can lie far higher. Over 8 eV ε₁ often grazes zero, so the plasmon can be many eV wide, and another zero could have counted. Its energy hasn't been tested against measurement."], "caution": "The crystal's structure or ground state is in some doubt; see the notes after the results.", "values": {"unscreened_plasma_energy_of_free_electrons_eV": 3.83, "least_unscreened_plasma_energy_over_polarisations_eV": 3.36, "polarisation_of_plasmon_and_onset": "along a", "lowest_plasmon_eV": 10.15, "interband_onset_eV": null, "reflectance_percent": {"450 nm": 59, "550 nm": 61, "633 nm": 62, "650 nm": 62}, "permittivity_at_633_nm": {"ε1": -4.0, "ε2": 27}, "interband_ε2": {"0.5 eV": 51, "0.75 eV": 41, "1 eV": 39, "1.25 eV": 38, "1.5 eV": 35, "2 eV": 26, "3 eV": 14, "5 eV": 5.8}, "plasmonic_quality_−ε1/ε2_at_633_nm": 0.15, "colour_CIELAB": {"L*": 82, "a*": 0, "b*": 1, "C*": 2}, "sunlight_absorbed_by_an_opaque_piece_percent": 38, "daylight_through_a_10_nm_film_percent": 18, "width_of_hyperbolic_range_eV": 0.0, "absorption_of_a_small_sphere_in_water_um2_per_um3": {"400 to 700 nm": 14, "700 to 1350 nm": 3.8}, "mean_interband_ε2_from_800_to_2500_nm": 40}, "structure": {"cell": {"a": 4.378, "b": 4.052, "c": 10.732}, "sites": [["La", "2a", 0, 0, 0], ["La", "2b", 0.5, 0, 0.2773], ["Ru", "2a", 0, 0, 0.721], ["Cu", "2b", 0.5, 0, 0.5723]], "relaxed_in": "r²SCAN", "starting_structure": "a calculated one from the Alexandria database"}, "ground_state": {"method": "r²SCAN", "program": "dft", "energy_above_hull_meV_per_atom": 64, "magnetic_order": "none"}, "notes_on_the_results": {"notes": ["The free electrons' plasma energy is 3.83 eV (4.2 along a, 3.9 along b and 3.4 along c). The plasmon is given for light polarised along a, where the crystal conducts best. That polarisation's ε₁ first rises through zero at 0.87 eV, but with an ε₂ of 47 that is too damped to count as a plasmon. The lowest zero that is sharp, or has little loss, is the plasmon at 10.15 eV.", "For light polarised along a, the ε₂ of the transitions between bands is already over 1 at 0.3 eV, the lowest energy that is looked at, so no onset is given. A clear window, in which it stays under 1 just above the plasmon, is looked for only where the plasmon lies under 5 eV.", "At 633 nm, by axis, ε is −7.0 + 24i along a, −6.0 + 22i along b and 1.0 + 34i along c.", "The absorption of a small sphere of it in water has no strong, clear peak between 0.5 and 5 eV, but rises to 91 μm² per μm³ by 5 eV. The sphere's plasmon needs ε₁ near −3.5 and a small ε₂.", "From 1.03 eV to 1.98 eV, ε₁ is negative for one polarisation and positive for another, and that is the widest of several such stretches. But to count as hyperbolic it has to be larger in size than ε₂ in both, and no such range is 0.05 eV wide. Within that stretch it comes nearest at 1.58 eV, where ε is −7.2 + 32i along a, −6.5 + 32i along b and 8.4 + 37i along c.", "The remaining notes are on the crystal's structure and ground state.", "Started from a learned potential's guess instead, DFT relaxes the crystal into another form, with space group Amm2 and 23.97 Å³ per atom, which is 5 meV per atom lower.", "Another structure of this formula, one from OQMD in space group P2_1/m, lies 44 meV per atom below the crystal."]}, "run_times": {"this_property": ["r²SCAN single point with independent-particle optics (4 atoms, 672 k-points, 336-point k-mesh for the optics, 87 bands, k·p interpolation between the k-points): 51 s on 4 vCPUs (AMD EPYC)."]}}